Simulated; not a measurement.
{"formula": "K3TlFe2Cl9", "space_group": "Cm", "property": "magnetic ground state among collinear orders", "method": {"name": "r²SCAN+U+rVV10 (U = 2.5 eV on Fe)", "program": "dft", "known_error": "On oxides and halides with a U in our tests, it told rightly whether a magnet has a net moment or is an antiferromagnet in 158 of 184, missed measured ordered moments by 0.3 μB on average, and gave an order to 10 of 11 that really have none. Its competing phases and elements may have used any of our builds. Put on one zero, their energies agreed within 0.13 meV per atom in nine of ten, but about one magnetic run in fifty ended in another state."}, "notes": ["The moments are spins alone, and a site's is that within a sphere whose radius is about 0.4 of its atom's shortest bond.", "A label such as Fe1 counts that element's sites, in the structure's order.", "The values with spin–orbit coupling rest on a further run, with no atom moved and the spins started along c. All the others leave it out.", "In our tests on five chlorides and bromides, the gap in r²SCAN with a U was up to 1.5 eV too narrow.", "With a U, an order of the d orbitals can distort a crystal far more than it really does."], "caution": "Some of these results are doubtful; see the notes after them.", "structure": {"cell": {"a": 12.18, "b": 6.994, "c": 9.503, "beta": 90.61}, "sites": [["K", "2a", 0, 0, 0], ["K", "2a", 0.3118, 0, 0.2923], ["K", "2a", 0.6471, 0, 0.6239], ["Tl", "2a", 0.332, 0, 0.8145], ["Fe", "2a", 0.6578, 0, 0.163], ["Fe", "2a", 0.9814, 0, 0.4634], ["Cl", "2a", 0.0984, 0, 0.666], ["Cl", "2a", 0.4779, 0, 0.0629], ["Cl", "2a", 0.8566, 0, 0.2622], ["Cl", "4b", 0.0974, 0.2458, 0.35], ["Cl", "4b", 0.2149, 0.2532, 0.0079], ["Cl", "4b", 0.3727, 0.2594, 0.5618]], "relaxed_in": "r²SCAN+U+rVV10 (U = 2.5 eV on Fe)", "starting_structure": "a calculated one from the Alexandria database"}, "values": {"magnetic_order": "ferrimagnetic", "kind_of_order_is_decided_in_this_method": true, "net_moment_μB_per_formula_unit": 1.0, "magnetisation_T": 0.029, "site_moments_μB": {"Fe1": -3.54, "Fe2": 4.01, "Cl3": 0.08, "Cl4": 0.06, "Cl6": 0.11, "Cl1": 0.1}, "with_spin_orbit": {"sizes_of_spin_moments_μB": {"Fe": {"from": 3.54, "to": 4.01}}, "net_spin_moment_μB_per_formula_unit": 1.0}, "without_it_on_the_same_k_points": {"sizes_of_spin_moments_μB": {"Fe": {"from": 3.54, "to": 4.01}}, "net_spin_moment_μB_per_formula_unit": 1.0}, "list_of_orders": [{"order": "the ground state's order (spins opposed in all of the Fe1–Fe2 pairs at 4.87 Å, all at 5.00 Å and all at 7.78 Å)", "energy_meV_per_magnetic_atom": -40}, {"order": "spins opposed in all of the Fe1–Fe2 pairs at 4.87 Å, all at 5.00 Å and none at 7.78 Å", "energy_meV_per_magnetic_atom": -36}, {"order": "spins opposed in none of the Fe1–Fe2 pairs at 4.87 Å, all at 5.00 Å and none at 7.78 Å", "energy_meV_per_magnetic_atom": -29}, {"order": "spins opposed in all of the Fe1–Fe2 pairs at 4.87 Å, half at 5.00 Å and half at 7.78 Å", "energy_meV_per_magnetic_atom": -26}, {"order": "parallel spins", "energy_meV_per_magnetic_atom": 0}]}, "ground_state": {"method": "r²SCAN+U+rVV10", "program": "dft", "energy_above_hull_meV_per_atom": 71}, "notes_on_the_results": {"notes": ["By their coarse meshes of k-points, the list's energies can be several meV off.", "The crystal's relaxation moved far from the starting structure.", "The crystal's relaxation began in space group P-3m1 with 15 atoms in the primitive cell, and didn't keep that symmetry.", "Spins are opposed in all of the Fe1–Fe2 pairs at 4.84 Å and in all at 5.01 Å. The pairs that Cl bridges at over 140° are Fe–Cl–Fe at 4.84 Å (149°) and 5.01 Å (158°), all opposed.", "This is the lowest state found from 16 collinear starts. The list's distances and energies, per Fe, are from rougher runs with fewer k-points, on the structure relaxed from parallel spins. With the two compared states relaxed and with the full k-points, this state lies 44 meV per Fe below parallel spins. The list leaves out further states, from −26 up.", "The electrons with a U may settle in several states, and this is the lowest that a search found in this cell. The orbitals with a U have less symmetry than the starting structure, and the atoms were free to follow. A run that starts from free atoms' orbitals, with high parallel spins, ends instead in a metal. That lies 2 meV per atom above the lowest state that a search of the orbitals finds, with both on a starting guess that a learned potential had relaxed and DFT hadn't."]}}